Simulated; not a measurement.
{"formula": "Sr2Ga5Sn", "space_group": "Cmcm", "property": "optical response and colour of a metal", "method": {"name": "r²SCAN", "program": "dft", "known_error": "In our tests on 21 metals, its reflectance near 633 nm missed the measured one by 4 percentage points in the median, but by 19 to 28 in copper, TiN and AuAl₂, and in an earlier test by 38 in VN."}, "notes": ["The spectrum is that of independent particles, without local fields or spin–orbit coupling. The free electrons' damping isn't calculated, but taken as 0.1 eV. The transitions between bands are smeared by 0.1 eV, and their lifetimes, which would smooth peaks and dips, are left out.", "A reflectance is a flat surface's at normal incidence, and the colour is that of its mirror reflection in daylight. They and ε are means over polarisations. The film is free-standing and has that mean ε, and the sunlight is AM1.5G. The sphere is far smaller than the wavelength, and a value for a range is a mean over photon energy.", "The lowest plasmon is taken as the first energy at which ε₁ rises through zero with an ε₂ under 2, or under 5 if that zero is sharp. The strongest peak of energy loss can lie far higher. Over 8 eV ε₁ often grazes zero, so the plasmon can be many eV wide, and another zero could have counted. Its energy hasn't been tested against measurement."], "caution": "The crystal's structure or ground state is in some doubt; see the notes after the results.", "values": {"unscreened_plasma_energy_of_free_electrons_eV": 3.01, "least_unscreened_plasma_energy_over_polarisations_eV": 2.53, "polarisation_of_plasmon_and_onset": "along a", "lowest_plasmon_eV": 12.55, "interband_onset_eV": null, "reflectance_percent": {"450 nm": 60, "550 nm": 57, "633 nm": 55, "650 nm": 55}, "permittivity_at_633_nm": {"ε1": 3.1, "ε2": 26}, "interband_ε2": {"0.5 eV": 43, "0.75 eV": 31, "1 eV": 26, "1.25 eV": 29, "1.5 eV": 29, "2 eV": 26, "3 eV": 16, "5 eV": 5.4}, "colour_CIELAB": {"L*": 80, "a*": -1, "b*": -3, "C*": 3}, "sunlight_absorbed_by_an_opaque_piece_percent": 42, "daylight_through_a_10_nm_film_percent": 17, "width_of_hyperbolic_range_eV": 0.0, "absorption_of_a_small_sphere_in_water_um2_per_um3": {"400 to 700 nm": 12, "700 to 1350 nm": 4.4}, "mean_interband_ε2_from_800_to_2500_nm": 30}, "structure": {"cell": {"a": 4.496, "b": 18.818, "c": 9.049}, "sites": [["Sr", "4a", 0, 0, 0], ["Sr", "4c", 0, 0.2081, 0.25], ["Ga", "4c", 0, 0.4219, 0.25], ["Ga", "8f", 0, 0.1782, 0.612], ["Ga", "8f", 0, 0.3535, 0.4999], ["Sn", "4c", 0, 0.5679, 0.25]], "relaxed_in": "r²SCAN", "starting_structure": "a calculated one from the Alexandria database"}, "ground_state": {"method": "r²SCAN", "program": "dft", "energy_above_hull_meV_per_atom": 62, "magnetic_order": "none"}, "notes_on_the_results": {"notes": ["The free electrons' plasma energy is 3.01 eV (3.8 along a, 2.6 along b and 2.5 along c). The plasmon is given for light polarised along a, where the crystal conducts best. That polarisation's ε₁ first rises through zero at 1.02 eV, but with an ε₂ of 20 that is too damped to count as a plasmon. The lowest zero that is sharp, or has little loss, is the plasmon at 12.55 eV.", "For light polarised along a, the ε₂ of the transitions between bands is already over 1 at 0.3 eV, the lowest energy that is looked at, so no onset is given. A clear window, in which it stays under 1 just above the plasmon, is looked for only where the plasmon lies under 5 eV.", "At 633 nm, by axis, ε is 4.5 + 19i along a, 3.0 + 26i along b and 1.9 + 33i along c. Depending on the polarisation, it reflects 50% along a, 56% along b and 60% along c, a contrast of 11 points by the unrounded values.", "The absorption of a small sphere of it in water has no strong, clear peak between 0.5 and 5 eV, but rises to 86 μm² per μm³ by 5 eV. The sphere's plasmon needs ε₁ near −3.5 and a small ε₂.", "From 0.37 eV to 1.01 eV, ε₁ is negative for one polarisation and positive for another, and that is the widest of several such stretches. But to count as hyperbolic it has to be larger in size than ε₂ in both, and no such range is 0.05 eV wide. Within that stretch it comes nearest at 0.56 eV, where ε is −51 + 49i along a, 13 + 46i along b and 18 + 44i along c.", "The remaining notes are on the crystal's structure and ground state.", "The crystal's relaxation moved far from the starting structure."]}, "run_times": {"this_property": ["r²SCAN single point with independent-particle optics (16 atoms, 160 k-points, 80-point k-mesh for the optics, 227 bands, k·p interpolation between the k-points): 2.0 min on 16 vCPUs (Intel Xeon)."]}}